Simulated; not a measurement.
{"formula": "SrAu2O4", "space_group": "I4_1/a", "property": "point defect", "of": {"defect": "interstitial Au"}, "method": {"name": "r²SCAN supercell at one k-point, searched from several starting structures in PBEsol, corrected for its size, and set against HSE06's band edges", "program": "VASP 6.6.1, with our DFT code for the band edges and the permittivity, and pydefect 0.10.1 for the correction", "known_error": "This sort of defect wasn't checked systematically, but donors' levels deeper than 0.1 eV were 0.4 eV from measured ones on average, and anion vacancies' 0.6 eV; formation energies were 0.5 eV off for Schottky and Frenkel pairs, nearly all in halides, and a like calculation of neutral oxygen vacancies was 0.8 eV off."}, "notes": ["Charges from +3 to −1 were calculated, in a supercell of 70 atoms whose images lie 10.2 Å apart. There, at one mean-value k-point, away from Γ, VASP relaxed 13 defect structures with PBEsol, and then, with r²SCAN, the best at each charge that the defect held. A relaxation stops, often at its first step in the second functional, once it is predicted to gain under 4 meV more in the first or 8 meV in the second, and that gain is counted. One that runs out of steps may have up to 50 meV left. The size correction (after Kumagai and Oba) uses a static permittivity of 8.9 to 10.8 by axis.", "Where Au has a partly filled d or f shell, its levels are less sure, since r²SCAN misplaces such a shell.", "The remaining notes are on the crystal's structure and ground state.", "In our tests on compounds of Rh, Ir, Pd, Pt or Au with oxygen or a halogen, the gap in r²SCAN was typically 30 to 50% narrower than HSE06's, which may itself be too wide.", "With spin–orbit coupling a gap in r²SCAN is usually too narrow, so it needn't be nearer the real one than the gap without."], "caution": "Some of these results are doubtful; see the notes after them.", "structure": {"origin_choice": 2, "cell": {"a": 6.213, "c": 10.188}, "sites": [["Sr", "4a", 0, 0.25, 0.125], ["Au", "8d", 0, 0, 0.5], ["O", "16f", 0.151, 0.4692, 0.3268]], "relaxed_in": "r²SCAN", "starting_structure": "a measured one from the Crystallography Open Database"}, "values": {"host_band_gap_eV": 3.25, "stable_charges": null, "transition_levels": [{"charges": "+1/0", "above_valence_band_eV": null, "below_conduction_band_eV": null}, {"charges": "0/-1", "above_valence_band_eV": null, "below_conduction_band_eV": null}], "formation_energy_with_fermi_level_at_valence_band_top_eV": {"+2": 2.34, "+1": 2.31, "0": null, "-1": 7.71}, "formation_energy_with_fermi_level_in_mid_gap_eV": null, "growth_for_these_energies": {"chemical_potentials_from_elements_at_0_K_eV": {"Au": 0.0}, "in_equilibrium_with": ["elemental Au", "solid Sr₅Au₂O₈ from the Materials Project"]}, "unpaired_electrons": {"+1": 0, "0": 1, "-1": 2}}, "ground_state": {"method": "r²SCAN", "program": "our DFT code", "energy_above_hull_meV_per_atom": 0, "magnetic_order": "none"}, "notes_on_the_results": {"notes": ["Aligned by the mean electrostatic potential, HSE06's valence-band top lies 0.92 eV below r²SCAN's, and its conduction-band bottom 0.43 eV above r²SCAN's, whose gap is 1.90 eV with the supercell's settings. These values leave out spin–orbit coupling, which narrows the ground state's gap by 0.11 eV. Unless it is said below, a deep level stays put while those edges move, so its depth changes by that edge's shift.", "The charges' crossing (+1/−1) lies 2.70 eV above the valence-band top.", "At a charge of +1, it has 2 O at 1.99 Å, and one Sr atom has moved 0.8 Å away from it. At a charge of −1, with two unpaired electrons and 42% of the atoms' spin on two Au, it has 2 O at 2.00 Å. At a charge of 0 the defect has the localised electron. 40% of its orbital is on one Au, with 44% in all on four O nearby. The Au's 4 bonds to O, of 1.96 to 2.06 Å, lengthen by between 0.08 and 0.15 Å.", "By these energies the crystal can't form from O₂ at 1000 K and 1 bar (−1.10 eV for O), so the growth that needs the least of that gas is taken, whether or not it is the best.", "The following capture's numbers are only for information, and aren't settled, since the energy of one of its two charges isn't. At a charge of 0 the defect can capture a hole from the valence-band top, which frees 2.42 eV. The atoms then move, by 2.8 amu^½ Å in mass-weighted distance, and give 0.56 eV to phonons, so the emission peaks at 1.86 eV. Of that relaxation, 0.10 eV is the correction for the cell's size, mostly for the ions' polarisation beyond it. The motion and its forces are only those within the cell. By the forces that set off that motion, the phonons' mean energy is 49 meV, and so the Huang–Rhys factor is 11. That makes the band 0.39 eV wide at half its height in the cold, and 0.45 eV at 300 K. The two states' parabolas cross 1.5 eV up, which is the classical barrier to capture without light. Any error in HSE06's gap passes into these energies.", "At a charge of 0 the electron is loosely trapped. In our tests such ones came out up to 1.1 eV deeper than in HSE06, so that charge's energy and levels aren't settled. That charge may be the lowest in mid-gap, so the energy there isn't settled.", "These numbers aren't settled, and are only for information. The charges that came out stable are +1, 0 and −1. With the Fermi level at the valence-band top, the formation energy came out at 4.73 eV at a charge of 0. A localised carrier's energy is from an orbital of the distorted cell without it, and moves with its band edge from r²SCAN to HSE06. Counted from the valence-band top, the runs put the level (+1/0) at 2.42 eV and the level (0/−1) at 2.97 eV. In mid-gap the formation energy came out at 3.94 eV.", "With the Fermi level at the valence-band top, the formation energy is 3.96 eV at a charge of +3. By these runs that charge is never stable, and in a larger cell the defect may not keep it.", "Each charge's spin was chosen at a k-point that splits degenerate levels, and in PBEsol unless another came close there, so a higher one may be the true one. Only its likeliest places were calculated, so a lower one may have been missed. Only the nearest neighbours are listed, so longer bonds may be left out. HSE06 often makes so wide a gap too narrow, by a few tenths of an eV or, in the widest, by over 2 eV, so levels may lie further from one edge or both than is given, and one just inside the true gap may be missed. The edges' error also passes into the formation energies of charged states, and of those with a shallow or localised carrier."]}, "run_times": {"this_property": ["Our DFT code, r²SCAN single point (14 atoms, 4×4×4 k-mesh): 8 s on 4 vCPUs (AMD EPYC).", "Our DFT code, HSE06 single point with band energies (14 atoms, 4×4×4 k-mesh, bands at 2 k-points): 44 s on 16 vCPUs (AMD EPYC).", "Our DFT code, r²SCAN single point with band energies (14 atoms, 5×5×5 k-mesh, bands at 4 k-points): 10 s on 4 vCPUs (AMD EPYC).", "Our DFT code, r²SCAN DFPT Γ-point phonons, permittivity and Born charges with their ground state (14 atoms, 75 k-points, further k-points of its own for the field's response): 20 s on 16 vCPUs (AMD EPYC).", "pydefect, finite-size charge corrections, 21 runs: 2 to 3 s each on 4 vCPUs, summing to 44 s.", "Its runs, timed or not, include those on the perfect crystal, and any on an element, but not those behind its hull of competing phases."]}}